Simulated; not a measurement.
{"formula": "MgSc6Te8", "space_group": "Fm-3m", "property": "band gap", "method": {"name": "HSE06, without phonons or spin–orbit coupling, but for the values that name the coupling", "program": "dft", "known_error": "In our tests HSE06 closed several narrow gaps, of up to 0.3 eV, and an optical one of 0.75 eV. A zero can also be false where the real crystal has a lower symmetry."}, "notes": ["The calculation keeps the crystal's symmetry, so it could miss a gap that needs orbitals or charges to order, or atoms to pair."], "values": {"band_gap_eV": 0.0, "band_gap_with_spin_orbit_eV": 0.0}, "structure": {"cell": {"a": 11.692}, "sites": [["Mg", "4a", 0, 0, 0], ["Sc", "24d", 0, 0.25, 0.25], ["Te", "8c", 0.25, 0.25, 0.25], ["Te", "24e", 0.2521, 0, 0]], "relaxed_in": "r²SCAN+rVV10", "starting_structure": "a calculated one from the Alexandria database"}, "ground_state": {"method": "r²SCAN+rVV10", "program": "dft", "energy_above_hull_meV_per_atom": 65, "band_gap_eV": 0.0, "band_gap_with_spin_orbit_eV": 0.0, "magnetic_order": "none"}, "notes_on_the_results": {"notes": ["When HSE06 is made self-consistent with spin–orbit coupling, there is still no gap."]}, "run_times": {"this_property": ["HSE06 single point with band energies (15 atoms, 4×4×4 k-mesh, bands at 2 k-points): 80 s on 16 vCPUs (Intel Xeon).", "r²SCAN+SOC single point with band energies (15 atoms, 4×4×4 k-mesh, with a search for the band edges over many further k-points): 13 s on 16 vCPUs (Intel Xeon).", "HSE06+SOC single point with band energies (15 atoms, 4×4×4 k-mesh, bands at 2 k-points): 11 min on 16 vCPUs (Intel Xeon).", "r²SCAN single point, 2 runs (15 atoms): 4 s (3×3×3 k-mesh) and 9 s (6×6×6 k-mesh) on 4 vCPUs (AMD EPYC).", "r²SCAN single point with band energies (15 atoms, 5×5×5 k-mesh, bands at 29 k-points): 9 s on 16 vCPUs (Intel Xeon).", "Together these used 3.4 vCPU-hours."]}}